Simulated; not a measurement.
{"material": "amorphous B₇₈H₁₂Si₁₀ at 2.146 g/cm³", "family": "covalent amorphous films", "design": {"base": "B", "second": "Si", "second_percent": 10, "third": "H", "third_percent": 12, "fourth": null, "fourth_percent": 0, "packing": 93}, "nominal_atomic_percent": {"B": 78.0, "H": 12.0, "Si": 10.0}, "method": "One cell of this glass, which learned potentials quenched from the melt and DFT then relaxed. One cell's values scatter about the glass's. Springs hindered gas molecules from forming while it was hot, and where there is Si they also hinder any O from bonding to C or H. The density is an input. So fast a quench leaves far more dangling bonds than a real film has, and the composition may really crystallise or unmix. VASP then calculated the cells in r²SCAN+rVV10 at one k-point, without spin. A cell counts as relaxed if no force is over 0.15 eV/Å. A learned potential proposes how the ions follow a strain or a field, and directions in which it slides are pinned. That can leave one cell's modulus a fifth too high. The moduli are Voigt's averages, an upper bound. Neighbours are counted within 0.4 Å of the sum of their covalent radii but not across four-membered rings, and their means are over the atoms other than hydrogen. The mean bond length averages each kind of bond's median, and leaves out bonds to hydrogen. The formation energy is from the elements' crystals and molecules, whose runs had their own cutoff and k-meshes, with no correction. The electrons' responses are plain r²SCAN's. The spectrum is of independent electrons on a finer mesh, with the empty bands raised by HSE06's shift. The index is at 633 nm, from ε∞ in a finite field, with that spectrum's dispersion. A defect's absorption can pull a cell's index below √ε∞.", "check_against_measurements": {"summary": "Against measurements on deposited films, at their measured densities, this method's mean error, and its root-mean-square error in a change, were: Young's modulus 15% high and 31% (9 cases, and 4 with no value); index 31% high and 76% (10 cases, and 7 with no value); dielectric constant κ 4% low and 23% (13 cases, and 1 with no value). Over amorphous materials of all sorts, they were 1% high and 2% for 50 bond lengths, and 1% high and 13% for 53 coordination numbers. The index did no better than predicting no change. No formation energy or thermal conductivity was compared.", "properties": {"Young's modulus": {"bar": "missed, with an error in a change of 31%, against a bar of 22% and 143% for predicting no change", "least_change_taken_as_resolved": "37%"}, "dielectric constant κ": {"bar": "missed, with an error in a change of 23%, against a bar of 15% and 40% for predicting no change", "least_change_taken_as_resolved": "27%"}, "mean bond length": {"bar": "missed, with an error in a change of 2.7% among films, against a bar of 2% and 22% for predicting no change", "least_change_taken_as_resolved": "4%"}, "mean coordination number": {"bar": "missed, with an error in a change of 13% (15% among films), against a bar of 10% and 69% for predicting no change", "least_change_taken_as_resolved": "17%"}}, "failed": {"refractive index": "an error in a change of 76%, against a bar of 3.5% and 18% for predicting no change"}}, "atoms_in_the_cell": {"B": 85, "H": 13, "Si": 11}, "density_g_per_cm3": 2.146, "youngs_modulus_gpa": 211.042, "mean_coordination": 5.698, "mean_bond_length_angstrom": 1.817, "formation_energy_ev_per_atom": 0.176, "pressure_gpa": 0.813, "bulk_modulus_gpa": 127.45, "shear_modulus_gpa": 86.209, "hse06_gap_between_levels_at_gamma_ev": 0.451, "failures": ["It gave no response to a field. Its ε∞ was very uneven or far too large, as a level in the gap can make it, and is left out."], "structure_from_the_learned_potential": {"cubic_cell_side_angstrom": 9.865, "positions_angstrom": {"B": [[4.353, 3.27, 5.438], [6.687, 3.041, 7.209], [1.158, 6.558, 3.258], [3.295, 6.576, 0.356], [2.064, 9.748, 8.616], [1.057, 7.11, 7.546], [4.769, 4.811, 4.302], [7.867, 2.809, 1.771], [6.409, 7.409, 3.703], [6.684, 5.738, 7.601], [5.528, 3.185, 4.207], [3.016, 7.857, 1.461], [0.482, 0.126, 9.328], [0.793, 0.971, 0.991], [2.936, 4.067, 1.96], [1.998, 9.761, 6.845], [9.052, 8.84, 9.151], [1.916, 4.85, 3.172], [1.275, 4.18, 1.524], [4.1, 4.541, 6.72], [8.292, 9.329, 2.518], [1.519, 7.241, 0.577], [7.715, 4.48, 7.08], [6.243, 8.443, 0.393], [6.782, 0.099, 1.139], [5.906, 6.161, 4.711], [7.462, 5.687, 9.83], [0.639, 2.772, 0.638], [5.487, 8.794, 3.409], [5.394, 8.629, 8.719], [6.031, 6.714, 6.32], [3.646, 9.425, 1.238], [7.988, 8.748, 0.642], [4.462, 6.113, 5.741], [1.288, 9.735, 2.406], [9.393, 2.054, 1.685], [7.304, 3.575, 5.582], [9.712, 7.793, 6.473], [0.533, 5.575, 0.702], [7.124, 9.119, 3.96], [2.871, 6.99, 3.095], [2.316, 8.262, 7.785], [8.577, 7.644, 1.833], [6.583, 4.59, 4.309], [2.348, 5.055, 0.385], [2.591, 0.977, 1.348], [6.539, 1.768, 1.797], [9.22, 4.388, 7.85], [7.257, 6.696, 2.429], [8.634, 2.838, 0.266], [7.2, 7.107, 0.812], [3.241, 0.416, 9.675], [1.536, 7.996, 2.287], [3.447, 2.047, 0.169], [0.124, 9.628, 6.386], [7.634, 4.188, 0.712], [0.371, 5.328, 2.401], [9.608, 0.525, 2.368], [0.977, 8.146, 9.097], [5.166, 2.158, 2.84], [9.276, 7.365, 8.122], [5.889, 2.343, 5.781], [9.742, 3.32, 9.013], [4.187, 6.66, 1.925], [9.045, 0.419, 8.105], [4.0, 5.19, 1.13], [5.137, 2.474, 1.0], [3.752, 5.267, 2.938], [5.011, 9.808, 0.07], [5.514, 4.357, 8.014], [5.313, 9.173, 1.745], [6.145, 1.34, 0.108], [4.929, 2.987, 7.078], [8.303, 5.923, 8.344], [0.232, 6.942, 1.784], [0.808, 0.848, 7.699], [8.12, 7.734, 3.499], [3.572, 2.455, 1.858], [1.554, 8.177, 6.229], [8.587, 8.789, 7.399], [5.665, 7.426, 2.031], [6.343, 0.307, 2.772], [9.103, 4.962, 9.586], [4.93, 5.89, 7.409], [7.267, 5.512, 5.68]], "H": [[9.267, 4.824, 3.043], [2.796, 0.512, 6.2], [1.372, 5.96, 7.578], [1.772, 4.31, 4.232], [4.537, 8.88, 4.169], [0.735, 6.709, 4.394], [5.993, 1.165, 5.669], [2.95, 4.533, 7.036], [7.334, 9.583, 5.033], [4.305, 2.206, 7.728], [9.667, 0.311, 5.38], [5.517, 9.562, 7.864], [3.34, 2.684, 5.161]], "Si": [[2.993, 7.361, 5.034], [7.635, 4.755, 2.65], [7.584, 1.787, 8.584], [0.882, 2.885, 7.264], [9.323, 4.233, 5.688], [2.23, 3.41, 9.114], [8.899, 6.698, 5.067], [6.696, 8.251, 7.311], [5.515, 4.277, 0.167], [3.406, 0.805, 3.143], [3.955, 7.288, 8.477]]}}, "structure_relaxed_by_dft": {"cubic_cell_side_angstrom": 9.865, "positions_angstrom": {"B": [[4.364, 3.368, 5.426], [6.825, 3.129, 7.199], [1.189, 6.539, 3.264], [3.254, 6.58, 0.357], [2.043, 9.721, 8.617], [1.041, 7.109, 7.539], [4.724, 4.881, 4.302], [7.858, 2.787, 1.884], [6.372, 7.375, 3.732], [6.654, 5.715, 7.776], [5.33, 3.271, 4.03], [2.997, 7.896, 1.399], [0.452, 0.093, 9.316], [0.725, 0.962, 1.003], [2.919, 4.073, 1.945], [2.017, 9.734, 6.854], [9.004, 8.823, 9.104], [1.89, 4.782, 3.159], [1.246, 4.164, 1.477], [4.158, 4.492, 6.824], [8.204, 9.28, 2.511], [1.481, 7.245, 0.579], [7.822, 4.655, 7.065], [6.157, 8.407, 0.415], [6.784, 0.068, 1.166], [5.888, 6.13, 4.773], [7.384, 5.692, 9.789], [0.588, 2.769, 0.65], [5.461, 8.768, 3.445], [5.437, 8.591, 8.717], [6.043, 6.679, 6.354], [3.662, 9.455, 1.131], [7.927, 8.686, 0.582], [4.44, 6.045, 5.783], [1.312, 9.752, 2.336], [9.343, 2.005, 1.686], [7.604, 3.734, 5.715], [9.735, 7.789, 6.436], [0.516, 5.578, 0.718], [7.086, 9.054, 4.012], [2.886, 7.065, 3.09], [2.321, 8.234, 7.801], [8.54, 7.609, 1.844], [6.611, 4.426, 4.394], [2.3, 5.071, 0.365], [2.55, 1.053, 1.288], [6.513, 1.755, 1.863], [9.284, 4.425, 7.939], [7.22, 6.642, 2.461], [8.527, 2.791, 0.323], [7.149, 7.082, 0.838], [3.206, 0.471, 9.625], [1.533, 7.997, 2.289], [3.41, 2.099, 0.083], [0.162, 9.607, 6.367], [7.602, 4.175, 0.744], [0.376, 5.307, 2.428], [9.509, 0.451, 2.283], [0.939, 8.125, 9.092], [5.052, 2.182, 2.767], [9.261, 7.372, 8.081], [6.162, 2.664, 5.568], [9.629, 3.274, 9.064], [4.153, 6.663, 1.917], [9.052, 0.397, 8.064], [3.959, 5.192, 1.105], [5.138, 2.419, 0.979], [3.691, 5.305, 2.92], [5.096, 9.852, 0.036], [5.513, 4.314, 8.041], [5.251, 9.167, 1.786], [6.237, 1.335, 0.154], [5.098, 2.994, 6.996], [8.294, 5.953, 8.341], [0.218, 6.923, 1.789], [0.815, 0.811, 7.7], [8.088, 7.711, 3.51], [3.518, 2.476, 1.776], [1.574, 8.163, 6.237], [8.597, 8.793, 7.32], [5.635, 7.416, 2.042], [6.375, 0.245, 2.787], [9.038, 4.991, 9.647], [4.93, 5.885, 7.458], [7.317, 5.542, 5.612]], "H": [[9.291, 4.785, 3.104], [2.861, 0.463, 6.247], [1.363, 5.947, 7.535], [1.737, 4.198, 4.207], [4.534, 8.963, 4.198], [0.781, 6.676, 4.408], [6.43, 1.543, 5.266], [3.011, 4.415, 7.208], [7.263, 9.509, 5.104], [4.543, 2.054, 7.484], [9.719, 0.302, 5.357], [5.003, 9.744, 8.444], [3.389, 2.681, 5.265]], "Si": [[2.976, 7.308, 5.05], [7.653, 4.696, 2.731], [7.629, 1.794, 8.535], [0.895, 2.855, 7.349], [9.583, 4.226, 5.714], [2.38, 3.551, 8.957], [8.923, 6.681, 5.049], [6.706, 8.305, 7.237], [5.49, 4.252, 0.162], [3.348, 0.81, 3.079], [3.963, 7.279, 8.51]]}}, "run_times": ["melt and quenches on learned NEPs in LAMMPS, and an anneal on PET-MAD-S 1.6, 6 runs (109 atoms): 6,621 to 6,951 s each on 4 vCPUs (AMD EPYC).", "r²SCAN+rVV10 relaxation in VASP, 6 runs (109 atoms): 477 to 826 s each on 16 vCPUs (AMD EPYC, Intel Xeon).", "r²SCAN response to a field in VASP, 4 runs (109 atoms): 401 to 5,090 s each on 16 vCPUs (AMD EPYC, Intel Xeon).", "r²SCAN+rVV10 force constants in VASP, 3 runs (109 atoms): 372 to 527 s each on 16 vCPUs (AMD EPYC, Intel Xeon).", "r²SCAN+rVV10 elastic constants in VASP, 6 runs (109 atoms): 557 to 1,533 s each on 16 vCPUs (AMD EPYC, Intel Xeon).", "HSE06 levels in VASP, 4 runs (109 atoms): 35 to 57 s each on 16 vCPUs (AMD EPYC, Intel Xeon).", "r²SCAN optical spectrum in VASP, 4 runs (109 atoms): 175 to 310 s each on 16 vCPUs (AMD EPYC, Intel Xeon).", "a step, with no result: 2,095 s on 16 vCPUs (Intel Xeon).", "r²SCAN+rVV10 force constants in VASP, with no result: 235 s on 16 vCPUs (Intel Xeon)."]}